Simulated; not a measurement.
{"defect": "a vacancy of O", "passivant": "2 La in place of 2 Hf beside it", "place": "1.2 Å into the amorphous HfO₂ from interface 1, amorphous HfO₂ under amorphous SiO₂", "stack": "amorphous HfO₂ on amorphous SiO₂", "series": ["the passivants of one O vacancy (at O222, a vacancy of O) in a stack of amorphous HfO₂ on amorphous SiO₂, by the passivant", "2 La in place of 2 Hf beside it at the O vacancy of amorphous HfO₂ in a stack of amorphous HfO₂ on amorphous SiO₂, by its depth at interface 1, amorphous HfO₂ under amorphous SiO₂"], "model": "The clean cell has 225 atoms and is 11.0 × 11.0 Å in the plane. It repeats 12 Å of amorphous HfO₂ and 12 Å of amorphous SiO₂, with no vacuum. The periodic stack has 12 Å of amorphous HfO₂ and 12 Å of amorphous SiO₂, with two abrupt interfaces and no hydrogen. Both glasses were melted and quenched together, with walls to keep their cations from mixing, on the learned potential NEP89, and then annealed on the learned potential PET-MAD, while a restraint kept the layers from polarising along the normal. This one was chosen from 12 that r²SCAN relaxed, by their energies, gaps, built-in fields and odd coordinations. r²SCAN aged it by keeping whichever of 441 local disturbances lowered it, and relaxed its atoms and its period at a fixed area. It is one model of many possible local structures.", "method": "Plane-wave PAW DFT in our DFT code, with waves that fade out about a cutoff of 510 eV and end at 561, the one k-point (¼, ¼, ¼) and 0.01 eV of Gaussian smearing. The meta-GGA r²SCAN and the screened hybrid HSE06 each relaxed all the atoms, at a fixed lattice. The learned potential PET-MAD, which knows no charge, relaxed 34 starts of the bare defect and 58 with the passivant, and proposed their forms. Rough neutral single points, and then the relaxed states' orbitals, suggested which charges could be stable with the Fermi level between about -0.8 and 6.7 eV on HSE06's scale below. No charge past ±4 was tried, nor past ±2 in a cell that differs from the clean one only by an O atom or an added H. r²SCAN relaxed the likeliest forms, and any that were built by rule, with the charge +2, +1, 0 or −1 when bare and 0, −1, −2, −3 or −4 with the passivant. In each charge that the bare defect or the passivated one held, it also relaxed any new form among the lowest two that another learned potential found from those forms and 32 or more distortions. For the bare and the passivated defect that search had two rounds, whose starts and forms are counted together, repeats included. The second had more and other distortions, and handed up to twice as many forms to r²SCAN. HSE06 relaxed the lowest of them, and further starts. Each charge's lowest state was then solved again with a free spin and a search for lower electronic states. A charge counts only if it stays at the defect, and its periodic images are removed by this study's own solution of Komsa and Pasquarello's model for layered dielectrics. The single points are only of the charges that HSE06 holds. So small a cell can't show a shallow level. A layer's band edges are calculated apart, in the same functional on a k-mesh, and lined up by the potential at its inner atoms. They are the bulk material's, and lack a thin layer's confinement, though a monolayer's are those of the lone sheet. A crystal's have r²SCAN's shift from spin–orbit coupling, which nothing else has, and a glass's lie in the tails of its bands. No energy has vibrations or temperature.", "known_errors": "Against 10 measured activation energies of H₂'s reaction with dangling bonds and of the H's loss, with zero-point terms, HSE06 was 0.35 eV off on average (16% of their size). That missed our marks, but beat predicting no change between like cases. The others' mean misses were: HISS 0.36 eV (17%), r²SCAN 0.39 eV (18%). At the Si and Ge of a channel, its barriers counted from H₂ in the gas were on average 0.33 eV too low (21%), and its energies to free an H atom 0.48 eV too high (18%). Some of the measured barriers count from H₂ dissolved in the oxide, which could move that first error by 0.1 eV (6%) either way. Those are all in Si, SiGe, SiC or SiO₂, and no other material's, passivant's or step's energy was checked. r²SCAN's anharmonic X–H stretches were on average 2.6% from 12 measured ones, some of them on free surfaces. That failed our check, as it did no better between like cases than predicting no change. Against 10 measured levels of dangling bonds at Si and SiC under SiO₂, HSE06 was 0.58 eV off on average (28% of the gap). That failed our check, as it did no better between like cases than predicting no change. On Si its +1/0 levels were on average 0.31 eV too low (28%), and its 0/−1 levels 0.13 eV too high (12%). On SiC those of a C adatom over a second-layer C, which may not be the measured centre, were 2.01 eV too high (62%). Against 46 measured levels of main-group defects in bulk crystals, placed in the middle of such stacks' channels, HSE06 gave a value for 43, and was 0.13 eV off on average (7% of the gap). That missed our marks, but beat predicting no change between like cases. Against 24 measured levels of transition metals placed likewise, HSE06 was 0.18 eV off on average (13% of the gap). That passed our check. Against 9 measured levels in insulators, which are less surely assigned, HSE06 gave a value for 7, and was 0.54 eV off on average (8% of the insulator's calculated gap), mostly too low. That missed our marks, but beat predicting no change between like cases. Against 36 measured valence offsets at insulators, HSE06 was 0.73 eV off on average (36% of their size), mostly too low. That missed our marks, but beat predicting no change between like cases. HSE06's isotropic hyperfine couplings were a median of 22% from 9 measured ones. That missed our marks, but beat predicting no change between like cases. This stack's HSE06 barrier for holes from amorphous HfO₂ into amorphous SiO₂, as a mean over its interfaces, is 0.37 eV (36%) under the median of 2 laboratories' measurements. A 4×4 k-mesh moved r²SCAN's formation energies of seven defects by up to 0.03 eV (about 1%) in a stack on Si that is 12 Å wide, and a Si vacancy's by 0.18 eV (about 5%) in one of 11 Å. The search for forms had one round unless the method says two, and it can miss a lower one, above all in a glass. After one round, a harder search put some charge over 0.1 eV lower in r²SCAN in 18 of 70 random defects, by 0.55 eV on average (19% of those formation energies) and up to 1.3. After two, a third round did so in 8 of 50 others, by 0.47 eV on average (23% of those formation energies) and up to 1.0. A state with fewer than two unpaired electrons had our DFT code's light search for lower electronic states, and its standard one lowered none of 180 such states. In 139 defects, VASP's r²SCAN levels on the same structures differed by 0.02 eV on average (0.8% of the first layer's HSE06 gap). In 73 cases drawn at random, a wider search from another seed found a passivated form over 0.1 eV lower in r²SCAN for 21, by up to 3.44 eV (74% of its binding energy). In 69 cases, VASP's r²SCAN binding energy on the same structures differed by 0.03 eV on average (0.5%).", "notes": ["Bare: In r²SCAN charge +2 lies 0.79 eV lower, by its relaxation alone, once the defect has moved to a site nearby, which isn't counted here.", "Bare: No vacancy was annealed. An ionic glass can close up around an ionised one, so charge +2 may reach lower forms, which would raise its levels. In two bulk cells of amorphous IGZO, anneals gained 0.5 to 0.9 eV, though much of that may have been the glass's own ageing.", "With the passivant: In r²SCAN charge 0 lies 1.43 eV lower, by its relaxation alone, once the defect has moved to a site nearby, which isn't counted here.", "With the passivant: In charge −2 the atoms ended in different forms in HSE06 and r²SCAN, so part of their difference is one of structure.", "With the passivant: A level within about 1 eV of an edge of amorphous HfO₂ may be that of a carrier which the glass traps by itself, beside the defect."], "conventions": "Edges, levels and orbitals count from each functional's own valence edge of amorphous HfO₂, where that layer comes nearest to the bare defect. A built-in field makes that edge vary with depth, which moves any energy that changes the charge. A binding energy is what it takes to remove the passivant, and a reaction energy is negative where passivation gives energy off. A solid element has its r²SCAN structure, a dense k-mesh, and no spin unless it's Cr, Mn, Fe, Co or Ni. A hybrid's energy for a metal is a doubtful zero, as the program often warned there of an unstable state, and its search lowered Co and Ni by 0.1 to 0.3 eV an atom. An energy at an edge or at mid-gap has the Fermi level there in amorphous HfO₂, and each defect in its lowest held charge. Atoms keep their numbers in the clean stack, added ones follow those, and z runs across the layers. Each near atom is at its periodic image nearest the defect, so a bond may cross the cell's edge. An IAO charge is an atom's charge in our DFT code's intrinsic atomic orbitals.", "band_edges_eV": {"HSE06": {"amorphous HfO₂": {"valence": 0.0, "conduction": 5.55}, "amorphous SiO₂": {"valence": -0.81, "conduction": 6.66}}, "HISS": {"amorphous HfO₂": {"valence": 0.0, "conduction": 6.36}, "amorphous SiO₂": {"valence": -0.92, "conduction": 7.62}}, "TASK": {"amorphous HfO₂": {"valence": 0.0, "conduction": 5.32}, "amorphous SiO₂": {"valence": -0.83, "conduction": 7.67}}, "r²SCAN": {"amorphous HfO₂": {"valence": 0.0, "conduction": 4.44}, "amorphous SiO₂": {"valence": -0.73, "conduction": 5.63}}}, "reaction_energy_at_mid-gap_eV": {"exchanging atoms with double hcp La and hcp Hf": {"HSE06": -1.2, "HISS": -0.97, "r²SCAN": -1.79}}, "effect on the gap of amorphous HfO₂": {"bare, it has a deep level in the gap; with the passivant, it has a deep level in the gap": ["HSE06", "HISS", "TASK", "r²SCAN"]}, "lowest_held_charges_as_the_Fermi_level_rises_through_that_gap": {"bare": {"HSE06": ["+2", "0"], "HISS": ["+2", "0"], "TASK": ["+2", "0"], "r²SCAN": ["+2", "0"]}, "passivated": {"HSE06": ["0", "−1", "−2"], "HISS": ["0", "−1", "−2"], "TASK": ["0", "−1", "−2"], "r²SCAN": ["0", "−1"]}}, "charge_transition_levels_eV": {"bare": {"+2/+1, which are never the lowest together in HSE06": {"HSE06": 3.97, "HISS": 4.49, "TASK": 3.62, "r²SCAN": 3.05}, "+2/0": {"HSE06": 3.84, "HISS": 4.39, "TASK": 3.49, "r²SCAN": 3.01}, "+1/0, which are never the lowest together in HSE06": {"HSE06": 3.7, "HISS": 4.3, "TASK": 3.35, "r²SCAN": 2.97}}, "passivated": {"0/−1": {"HSE06": 3.81, "HISS": 4.43, "TASK": 3.39, "r²SCAN": 2.93}, "−1/−2": {"HSE06": 5.51, "HISS": 6.2, "TASK": 5.28, "r²SCAN": 4.74}}}, "agreement_of_the_functionals": {"all_give_the_reaction_with_the_elements_one_sign": true}, "bare_at_mid-gap_in_HSE06": [{"charge": "+2", "net_spin_moment_mu_B": 0, "atoms": [{"atom": "Hf24", "bonds_angstrom": {"O72": 1.946, "O191": 2.018, "O162": 2.038, "O195": 2.071, "O80": 2.075}, "iao_charge": 1.65, "iao_charge_in_the_clean_stack": 1.61}, {"atom": "Hf40", "bonds_angstrom": {"O46": 1.954, "O207": 2.05, "O114": 2.058, "O198": 2.083, "O209": 2.088}, "iao_charge": 1.69, "iao_charge_in_the_clean_stack": 1.68}, {"atom": "Hf20", "bonds_angstrom": {"O50": 2.0, "O195": 2.068, "O91": 2.097, "O106": 2.138, "O69": 2.152, "O109": 2.165}, "iao_charge": 1.53, "iao_charge_in_the_clean_stack": 1.57}, {"atom": "Hf3", "bonds_angstrom": {"O78": 1.927, "O80": 1.997, "O120": 2.005, "O79": 2.024, "O109": 2.162}, "iao_charge": 1.51, "iao_charge_in_the_clean_stack": 1.56}, {"atom": "O114", "bonds_angstrom": {"Hf40": 2.058, "Hf36": 2.079, "Hf25": 2.21}, "bond_angles_degrees": [102.7, 106.7, 109.1], "iao_charge": -0.8, "iao_charge_in_the_clean_stack": -0.81}, {"atom": "Hf10", "bonds_angstrom": {"O179": 1.921, "O177": 2.014, "O215": 2.021, "O91": 2.035, "O195": 2.404}, "iao_charge": 1.62, "iao_charge_in_the_clean_stack": 1.6}, {"atom": "O220", "bonds_angstrom": {"Hf17": 2.006, "Hf8": 2.126, "Hf25": 2.14}, "bond_angles_degrees": [105.1, 120.3, 122.4], "iao_charge": -0.78, "iao_charge_in_the_clean_stack": -0.79}, {"atom": "Hf17", "bonds_angstrom": {"O194": 1.95, "O220": 2.006, "O219": 2.034, "O56": 2.055, "O211": 2.099}, "iao_charge": 1.57, "iao_charge_in_the_clean_stack": 1.56}], "distances_across_the_defect_angstrom": {"Hf24–Hf20": 3.66, "Hf24–Hf40": 4.73, "Hf40–Hf20": 4.83}, "new_bonds_angstrom": {"Hf14–O171": 2.52, "Hf40–O209": 2.09}, "broken_bonds_angstrom": {"Hf3–O114": 3.24, "Hf10–O220": 3.05, "Hf17–O78": 3.15, "Hf28–O89": 2.86, "Hf33–O195": 3.01, "Hf40–O50": 3.15}, "largest_move_of_a_host_atom_angstrom": {"within 5 Å": 1.16, "beyond": 0.82}, "included_correction_for_periodic_images_eV": 0.14}], "passivated_in_HSE06": [{"charge": "0", "net_spin_moment_mu_B": 0, "atoms": [{"atom": "La226", "bonds_angstrom": {"O191": 2.268, "O80": 2.306, "O162": 2.358, "O72": 2.442, "O195": 2.481}, "iao_charge": 1.28}, {"atom": "La227", "bonds_angstrom": {"O46": 2.182, "O198": 2.328, "O207": 2.418, "O50": 2.639, "O114": 2.655, "O209": 2.722, "O162": 3.115}, "iao_charge": 1.29}, {"atom": "Hf20", "bonds_angstrom": {"O195": 2.061, "O50": 2.065, "O69": 2.076, "O106": 2.088, "O91": 2.127, "O109": 2.173}, "iao_charge": 1.52, "iao_charge_in_the_clean_stack": 1.57}, {"atom": "Hf10", "bonds_angstrom": {"O177": 2.055, "O215": 2.063, "O91": 2.093, "O72": 2.157, "O179": 2.164, "O195": 2.187}, "iao_charge": 1.62, "iao_charge_in_the_clean_stack": 1.6}, {"atom": "O220", "bonds_angstrom": {"Hf17": 1.973, "Hf8": 2.082, "Hf25": 2.136}, "bond_angles_degrees": [104.4, 107.4, 130.0], "iao_charge": -0.76, "iao_charge_in_the_clean_stack": -0.79}], "new_bonds_angstrom": {"Hf10–O72": 2.16, "Hf14–O171": 2.6, "Hf36–O179": 2.14, "O46–La227": 2.18, "O50–La227": 2.64, "O72–La226": 2.44, "O80–La226": 2.31, "O114–La227": 2.65, "O162–La226": 2.36, "O162–La227": 3.11, "O191–La226": 2.27, "O195–La226": 2.48, "O198–La227": 2.33, "O207–La227": 2.42, "O209–La227": 2.72}, "broken_bonds_angstrom": {"Hf10–O220": 3.04}, "largest_move_of_a_host_atom_angstrom": {"within 5 Å": 1.52, "beyond": 0.84}, "localised_orbitals": [{"eV": 5.4, "spin": "both", "filling": 0.0, "share_on_the_near_atoms": 0.81, "largest_shares": {"La226": 0.24, "Hf20": 0.17, "O50": 0.11, "O195": 0.06}}], "included_correction_for_periodic_images_eV": -0.02, "near_atoms_angstrom": {"O162": [-1.17, -1.2, 0.98], "La226": [0.87, -1.97, 0.1], "La227": [-1.28, 1.85, 0.37], "O50": [0.63, 1.84, -1.46], "O114": [-2.29, 0.0, -1.24], "O80": [-0.22, -2.22, -1.92], "Hf20": [1.74, 0.53, -2.6], "O195": [2.42, -1.18, -1.67], "O46": [-0.04, 2.63, 1.99], "O72": [3.04, -1.18, 0.89], "Si154": [-1.69, -1.97, 2.34], "O207": [-2.95, 0.8, 1.76], "O109": [-0.15, 0.13, -3.61], "O91": [3.41, 1.11, -1.42], "O198": [-2.62, 2.84, -1.26], "O191": [0.28, -4.12, -0.32], "O206": [-1.33, -3.54, 2.24], "Hf10": [4.34, -0.65, -0.75], "Hf25": [-3.75, 1.12, -2.34], "O106": [2.36, -0.68, -4.18], "O69": [2.37, 2.22, -3.62], "O177": [-4.83, 0.28, -0.7], "O209": [-3.12, 3.74, 1.05], "O77": [2.51, -4.0, -1.82], "O161": [3.77, -3.66, 0.78], "O58": [1.55, -4.83, 1.88], "Hf8": [4.27, 2.59, -2.57], "O215": [4.84, -2.35, -1.79], "O179": [5.42, -1.5, 0.92], "O220": [5.31, 0.89, -3.18], "Hf17": [-5.47, 0.12, -4.98]}}, {"charge": "−1", "net_spin_moment_mu_B": 1, "atoms": [{"atom": "La226", "bonds_angstrom": {"O80": 2.265, "O191": 2.437, "O162": 2.459, "O195": 2.472, "O72": 2.523, "O161": 3.118}, "iao_charge": 1.09}, {"atom": "La227", "bonds_angstrom": {"O46": 2.2, "O198": 2.407, "O114": 2.435, "O50": 2.447, "O207": 2.588, "O209": 2.648}, "iao_charge": 1.25}, {"atom": "Hf20", "bonds_angstrom": {"O80": 2.067, "O50": 2.08, "O195": 2.154, "O106": 2.16, "O91": 2.165, "O109": 2.317, "O69": 2.583}, "iao_charge": 1.38, "iao_charge_in_the_clean_stack": 1.57}, {"atom": "Hf1", "bonds_angstrom": {"O224": 1.965, "O210": 1.993, "O215": 2.06, "O47": 2.111, "O43": 2.161}, "iao_charge": 1.62, "iao_charge_in_the_clean_stack": 1.58}, {"atom": "O79", "bonds_angstrom": {"Hf3": 2.055, "Hf35": 2.07, "Hf6": 2.114}, "bond_angles_degrees": [105.7, 113.9, 127.6], "iao_charge": -0.76, "iao_charge_in_the_clean_stack": -0.74}, {"atom": "Hf3", "bonds_angstrom": {"O80": 1.993, "O78": 2.0, "O79": 2.055, "O114": 2.109, "O210": 2.19, "O109": 2.322}, "iao_charge": 1.54, "iao_charge_in_the_clean_stack": 1.56}, {"atom": "O120", "bonds_angstrom": {"Hf2": 2.092, "Hf38": 2.139, "Hf35": 2.162}, "bond_angles_degrees": [99.7, 115.3, 141.0], "iao_charge": -0.8, "iao_charge_in_the_clean_stack": -0.77}, {"atom": "Hf6", "bonds_angstrom": {"O107": 2.026, "O119": 2.109, "O79": 2.114, "O98": 2.178, "O77": 2.227, "O191": 2.227, "O171": 2.237}, "iao_charge": 1.58, "iao_charge_in_the_clean_stack": 1.6}], "new_bonds_angstrom": {"Hf3–O210": 2.19, "Hf6–O79": 2.11, "Hf9–O64": 2.39, "Hf9–O100": 2.72, "Hf10–O72": 2.07, "Hf14–O171": 2.33, "Hf20–O80": 2.07, "Hf35–O120": 2.16, "Hf36–O179": 2.18, "O46–La227": 2.2, "O50–La227": 2.45, "O72–La226": 2.52, "O80–La226": 2.26, "O114–La227": 2.43, "O161–La226": 3.12, "O162–La226": 2.46, "O191–La226": 2.44, "O195–La226": 2.47, "O198–La227": 2.41, "O207–La227": 2.59, "O209–La227": 2.65}, "broken_bonds_angstrom": {"Hf1–O79": 3.23, "Hf3–O120": 2.94, "Hf6–O80": 3.4, "Hf9–O204": 2.96, "Hf10–O220": 2.97, "Hf17–O78": 3.07, "Hf35–O43": 3.18}, "largest_move_of_a_host_atom_angstrom": {"within 5 Å": 1.98, "beyond": 0.97}, "hirshfeld_spins": {"La226": 0.33, "Hf20": 0.32, "La227": 0.08}, "hyperfine_couplings_MHz": [{"atom": "La226", "isotope": "La-139", "isotropic": 311.9, "principal_values": [291.4, 300.4, 344.1]}, {"atom": "Hf20", "isotope": "Hf-177", "isotropic": 88.0, "principal_values": [80.4, 81.6, 101.9]}, {"atom": "La227", "isotope": "La-139", "isotropic": 38.9, "principal_values": [34.6, 36.2, 45.9]}, {"atom": "O80", "isotope": "O-17", "isotropic": -5.1, "principal_values": [-13.9, -1.1, -0.3]}], "localised_orbitals": [{"eV": 4.44, "spin": "up", "filling": 1.0, "share_on_the_near_atoms": 0.91, "largest_shares": {"La226": 0.27, "Hf20": 0.25, "O80": 0.09, "O50": 0.08}}], "included_correction_for_periodic_images_eV": -0.19}, {"charge": "−2", "net_spin_moment_mu_B": 0, "atoms": [{"atom": "La226", "bonds_angstrom": {"O191": 2.339, "O162": 2.402, "O72": 2.433, "O195": 2.448, "O80": 2.458}, "iao_charge": 0.93}, {"atom": "La227", "bonds_angstrom": {"O46": 2.248, "O50": 2.385, "O198": 2.486, "O114": 2.53, "O207": 2.602, "O162": 2.788}, "iao_charge": 1.08}, {"atom": "Hf20", "bonds_angstrom": {"O195": 2.087, "O50": 2.108, "O91": 2.119, "O109": 2.163, "O106": 2.187, "O69": 2.364}, "iao_charge": 1.28, "iao_charge_in_the_clean_stack": 1.57}, {"atom": "Hf10", "bonds_angstrom": {"O177": 2.042, "O215": 2.09, "O91": 2.094, "O195": 2.119, "O72": 2.159, "O179": 2.175}, "iao_charge": 1.6, "iao_charge_in_the_clean_stack": 1.6}, {"atom": "O220", "bonds_angstrom": {"Hf17": 1.968, "Hf8": 2.06, "Hf25": 2.16}, "bond_angles_degrees": [103.0, 103.6, 132.0], "iao_charge": -0.75, "iao_charge_in_the_clean_stack": -0.79}], "new_bonds_angstrom": {"Hf10–O72": 2.16, "Hf36–O179": 2.12, "O46–La227": 2.25, "O50–La227": 2.38, "O72–La226": 2.43, "O80–La226": 2.46, "O114–La227": 2.53, "O162–La226": 2.4, "O162–La227": 2.79, "O191–La226": 2.34, "O195–La226": 2.45, "O198–La227": 2.49, "O207–La227": 2.6}, "broken_bonds_angstrom": {"Hf10–O220": 3.0}, "largest_move_of_a_host_atom_angstrom": {"within 5 Å": 1.47, "beyond": 0.83}, "localised_orbitals": [{"eV": 4.4, "spin": "both", "filling": 1.0, "share_on_the_near_atoms": 0.92, "largest_shares": {"Hf20": 0.28, "La226": 0.21, "La227": 0.14, "O50": 0.06}}], "included_correction_for_periodic_images_eV": -0.07}], "higher_forms_with_the_passivant": {"charge −1": {"r²SCAN": [{"eV_higher": 0.67, "net_spin_moment_mu_B": 1, "new_bonds_angstrom": {"Hf10–O72": 2.16, "Hf36–O179": 2.13, "O46–La227": 2.22, "O50–La227": 2.46, "O72–La226": 2.45, "O80–La226": 2.4, "O114–La227": 2.58, "O162–La226": 2.41, "O162–La227": 2.91, "O191–La226": 2.32, "O195–La226": 2.47, "O198–La227": 2.41, "O207–La227": 2.52}, "broken_bonds_angstrom": {"Hf10–O220": 2.96}}]}, "charge −2": {"HSE06": [{"eV_higher": 0.04, "net_spin_moment_mu_B": 0, "new_bonds_angstrom": {"Hf3–O210": 2.2, "Hf6–O79": 2.11, "Hf9–O64": 2.32, "Hf9–O100": 2.75, "Hf10–O72": 2.08, "Hf14–O171": 2.36, "Hf20–O80": 2.09, "Hf35–O120": 2.18, "Hf36–O179": 2.16, "O46–La227": 2.22, "O50–La227": 2.4, "O72–La226": 2.52, "O80–La226": 2.32, "O114–La227": 2.44, "O162–La226": 2.45, "O191–La226": 2.5, "O195–La226": 2.5, "O198–La227": 2.46, "O207–La227": 2.65, "O209–La227": 2.78}, "broken_bonds_angstrom": {"Hf1–O79": 3.16, "Hf3–O120": 2.85, "Hf6–O80": 3.13, "Hf9–O204": 3.0, "Hf10–O220": 3.06, "Hf17–O78": 3.04, "Hf20–O69": 2.86, "Hf35–O43": 3.19}}], "r²SCAN": [{"eV_higher": 0.12, "net_spin_moment_mu_B": 0, "new_bonds_angstrom": {"Hf10–O72": 2.16, "Hf36–O179": 2.12, "O46–La227": 2.26, "O50–La227": 2.39, "O72–La226": 2.44, "O80–La226": 2.47, "O114–La227": 2.54, "O162–La226": 2.41, "O162–La227": 2.81, "O191–La226": 2.34, "O195–La226": 2.46, "O198–La227": 2.48, "O207–La227": 2.6}, "broken_bonds_angstrom": {"Hf10–O220": 2.97}}]}}, "charges_tried_and_not_held_with_the_passivant": {"r²SCAN": {"−3": "an electron lay in the stack's own empty states, wholly or in part", "−4": "an electron lay in the stack's own empty states, wholly or in part"}}, "run_times": ["r²SCAN relaxation in our DFT code, 45 runs (224 to 225 atoms): 109 to 2,120 s each on 16 vCPUs (AMD EPYC, AMD EPYC 9755, Intel Xeon, Intel Xeon 6975P-C, Intel Xeon Platinum 8488C).", "search of the defect's forms with the learned potential PET-MAD, 4 runs (224 atoms): 139 to 304 s each on 16 vCPUs (AMD EPYC, Intel Xeon).", "r²SCAN single point with a search for lower states in our DFT code, 7 runs (224 to 225 atoms): 203 to 2,120 s each on 16 vCPUs (AMD EPYC, Intel Xeon).", "r²SCAN rough single points on the proposed forms in our DFT code, 4 runs (224 atoms): 69 to 211 s each on 16 vCPUs (AMD EPYC, AMD EPYC 9755, Intel Xeon 6975P-C).", "relaxations with a learned potential, and not DFT, 12 runs (224 atoms): 6 to 18 s each on one shared H100.", "HSE06 relaxation in our DFT code, 7 runs (224 to 225 atoms): 633 to 3,102 s each on 16 vCPUs (AMD EPYC, Intel Xeon).", "HSE06 single point with a search for lower states in our DFT code (225 atoms): 48 s on one H200.", "HSE06 relaxation in our DFT code, 4 runs (224 atoms): 609 to 4,253 s each on 32 vCPUs (AMD EPYC, AMD EPYC 9755, Intel Xeon).", "HSE06 single point with a search for lower states in our DFT code, 6 runs (224 atoms): 1,057 to 2,502 s each on 32 vCPUs (AMD EPYC, AMD EPYC 9755, Intel Xeon).", "HISS single point with a search for lower states in our DFT code, 3 runs (224 atoms): 61 to 74 s each on one H100.", "HISS single point with a search for lower states in our DFT code (225 atoms): 75 s on one H200.", "TASK single point with a search for lower states in our DFT code, 3 runs (224 atoms): 15 to 24 s each on one H100.", "TASK single point with a search for lower states in our DFT code, 4 runs (224 to 225 atoms): 191 to 769 s each on 16 vCPUs (AMD EPYC, Intel Xeon).", "r²SCAN relaxation in our DFT code (225 atoms): 14 s on one H100.", "HISS single point with a search for lower states in our DFT code, 3 runs (224 atoms): 1,579 to 2,238 s each on 32 vCPUs (AMD EPYC, Intel Xeon)."]}